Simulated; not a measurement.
{"material": "amorphous SiO₂/largely crystalline HfO₂ with an oxide layer of Li, at 3.6×10¹⁴ cations/cm²", "family": "thinner and thicker dipole layers between amorphous silica and largely crystalline hafnia", "design": {"dopant": "Li", "codopant": null, "share": 50, "cations": 4}, "added_cations_1e14_per_cm2": {"Li": 3.63}, "method": "Learned potentials made this structure. NEP89 quenched the two films, and PET-MAD relaxed them, and then, with every mass set to 25 u, melted the middle of the stack at 5000 K, held it at 3200 K for 4.5 ps, cooled it to 1400 K in 9 ps and then to 100 K, and relaxed it. r²SCAN at 500 eV (PAW, Γ point, dipole correction) then relaxed it for up to 12 steps, towards 0.12 eV/Å. Atoms tagged 0 stayed where the potentials put them, and those tagged 2 moved as one body. The undoped stacks' and crystalline oxides' values were calculated beforehand in the DFT code, with the same PAW files. A threshold shift is the vacuum step of a blank, which is the same stack with a layer of HfO₂, less this stack's. The blank's layer has as many cations as this one. What HSE06 adds to the blank is taken from a blank with eight. No cell was tested for whether bonds still join the silica to the hafnia.", "check_against_measurements": "At this dose the method failed its check. With La, Al and Y, mean shifts from the blank were 0.165 V off, where predicting no shift gives 0.166, though the three came out in the measured order. From the stack with no layer, which wasn't the check's zero, they were 0.05 V off. The measured values were interpolated or scaled from other doses, and the other elements and quantities are unchecked at this one. No measured shift was compared for Li.", "limits": "There is no silicon channel, gate metal or fixed charge, and the layer was put at the interface by hand. The potentials have no explicit long-range electrostatics. PET-MAD's energies favour large dipoles more than r²SCAN's do, so it probably exaggerates differences between layers. The slab's free faces can set its gap. The melt's height is fixed by an assumed volume for each oxide, which the added thickness mostly repeats.", "note": "This is one small glass. Its step scatters from glass to glass by 0.6 to 1.2 V, depending on the layer, so only the mean of many is a prediction. A state's shares are as the DFT code divides it among the atoms, and another division would give other shares.", "zero_of_the_shifts": "The blank only adds HfO₂ to HfO₂, which should shift nothing, yet its vacuum step lies 0.21 ± 0.05 V from that of the stack with no layer, for an unknown cause. So the zero of these shifts is unsure by about that much, and those from the blank were mostly more negative than the measured ones.", "threshold_shift_of_all_cells_V": {"mean": -0.721, "standard_error": 0.085, "cells": 127, "mean_from_the_stack_with_no_layer": -0.509}, "r2SCAN": {"vacuum_step_hafnia_less_silica_eV": -0.524, "slab_gap_eV": 3.822, "highest_filled_state_shares": {"O": 0.94, "Si": 0.0, "Hf": 0.05, "Li": 0.01}, "lowest_empty_state_shares": {"O": 0.5, "Si": 0.01, "Hf": 0.48, "Li": 0.01}, "threshold_shift_V": -1.37, "largest_force_left_eV_per_angstrom": 0.106, "dopants": {"Li": {"effective_coordination_number": 3.23, "oxygen_bond_angstrom": 2.06, "share_of_its_oxygens_on_Si": 0.54, "share_of_its_oxygens_on_Hf": 0.69}}, "Si_O_Si_bridges": 43, "oxygens_on_one_Si": 10, "O_O_bonds": 0}, "structure_from_the_learned_potentials": {"cell_angstrom": [10.5, 10.5, 27.0], "elements": "O O O Si O Si O Si O O O Si Si O Si O Si O O Si O O O Si Si O O O Si Si O Si O Si O Si O Si O Si O O Si O Si O O O O Si O O O O O O O O O O Si O Si O Si O O O O O Si O O O O O Hf O Hf Hf Hf Hf O O O O Hf O O Hf O O Hf O O Hf O O Hf O O O Hf O O O O Hf O Hf Hf O O O Hf O Hf O Hf O Hf O O Hf O O O O O O O O O O Hf Hf O Hf O Hf O O Hf O Li Li O Li Li O", "tags": "000101100101110000010110110111000110101010011011010010101100001101010001111121112211212122222212221121112121221222111212111222212112112122122112111111", "positions_angstrom": [[5.747, 2.725, 7.672], [1.735, 3.892, 5.703], [0.318, 4.396, 7.85], [6.077, 3.323, 9.136], [6.294, 5.914, 7.532], [4.911, 5.396, 11.07], [9.956, 4.102, 10.31], [0.259, 4.372, 6.222], [9.318, 0.576, 5.442], [5.681, 7.057, 13.714], [5.131, 6.697, 5.436], [0.509, 8.613, 12.094], [0.674, 4.772, 9.414], [0.062, 2.198, 12.279], [8.843, 1.992, 6.102], [10.344, 5.91, 5.819], [7.461, 5.685, 8.634], [9.013, 8.357, 6.081], [1.593, 8.544, 7.806], [8.057, 9.611, 12.463], [6.5, 4.325, 5.481], [5.733, 9.01, 9.657], [2.226, 1.068, 14.196], [5.953, 2.95, 6.083], [1.505, 7.975, 9.347], [7.34, 8.368, 11.694], [3.918, 0.04, 8.668], [0.234, 7.038, 12.234], [6.551, 5.709, 13.43], [4.251, 8.967, 8.98], [9.634, 3.344, 5.612], [9.035, 6.769, 6.283], [1.346, 0.962, 8.474], [2.35, 4.235, 11.877], [8.16, 2.836, 11.69], [6.416, 5.857, 5.902], [0.65, 8.819, 10.432], [2.049, 9.017, 6.323], [6.15, 2.093, 10.158], [10.226, 0.905, 8.505], [7.273, 6.64, 9.885], [4.352, 7.884, 7.775], [3.193, 3.701, 6.431], [1.059, 6.389, 9.382], [6.408, 7.824, 10.539], [0.735, 9.336, 5.466], [3.05, 8.293, 9.91], [5.052, 7.018, 10.959], [9.304, 1.963, 7.671], [6.891, 1.81, 11.575], [8.743, 6.346, 7.856], [9.842, 10.011, 7.778], [6.053, 4.932, 12.07], [4.4, 3.028, 5.518], [7.57, 0.36, 11.565], [3.531, 5.275, 6.912], [5.025, 4.461, 9.738], [1.899, 4.076, 10.301], [7.236, 1.981, 5.767], [2.794, 10.474, 6.43], [9.833, 9.723, 6.178], [7.792, 6.409, 5.328], [9.653, 2.629, 11.02], [1.238, 4.619, 13.017], [3.943, 6.858, 6.538], [9.784, 1.357, 10.002], [7.516, 4.09, 8.951], [8.098, 6.032, 13.218], [2.828, 7.73, 5.725], [3.059, 2.506, 7.553], [2.815, 0.906, 7.783], [5.88, 1.996, 12.804], [6.006, 0.155, 17.0], [9.689, 3.938, 14.4], [9.673, 9.47, 12.523], [2.908, 0.248, 16.702], [0.489, 5.48, 21.242], [0.946, 8.913, 15.959], [6.192, 3.909, 16.375], [7.784, 1.203, 17.48], [2.24, 8.145, 20.137], [7.488, 5.481, 21.242], [4.516, 10.236, 14.143], [1.853, 8.946, 12.965], [7.49, 6.734, 19.658], [3.975, 8.208, 15.728], [9.238, 8.144, 20.14], [7.894, 5.023, 16.887], [7.487, 4.01, 19.854], [5.736, 2.894, 20.144], [0.488, 9.26, 19.854], [9.237, 4.333, 21.669], [7.49, 0.229, 21.248], [7.486, 1.483, 19.666], [5.751, 8.011, 18.087], [0.489, 0.228, 21.248], [5.743, 9.582, 21.669], [2.238, 4.331, 21.671], [0.424, 7.206, 17.094], [4.598, 2.439, 15.694], [7.491, 9.262, 19.85], [2.242, 7.651, 17.979], [5.842, 8.715, 14.784], [0.458, 5.196, 17.071], [5.733, 1.526, 21.62], [5.222, 5.59, 17.014], [2.237, 6.774, 21.609], [2.471, 9.641, 15.021], [5.738, 6.776, 21.612], [3.987, 5.481, 21.24], [7.428, 6.853, 17.519], [3.985, 4.008, 19.852], [9.236, 9.58, 21.672], [9.24, 1.524, 21.62], [0.947, 2.686, 13.948], [9.076, 0.002, 16.91], [4.209, 1.687, 13.874], [2.236, 1.521, 21.622], [9.707, 3.789, 16.518], [5.736, 4.335, 21.666], [4.451, 1.18, 17.403], [9.188, 7.736, 17.958], [7.454, 9.678, 13.947], [2.236, 2.891, 20.146], [0.488, 6.733, 19.656], [3.989, 6.734, 19.656], [2.241, 9.579, 21.667], [3.445, 5.431, 11.771], [9.241, 6.774, 21.614], [5.74, 2.752, 18.027], [10.086, 6.854, 15.248], [0.488, 1.481, 19.664], [9.161, 2.686, 18.087], [7.234, 7.957, 15.93], [9.236, 2.893, 20.145], [4.109, 7.154, 17.464], [3.985, 1.482, 19.664], [5.741, 8.145, 20.137], [6.351, 4.514, 14.489], [3.991, 0.228, 21.247], [3.993, 9.261, 19.853], [7.695, 2.552, 15.938], [9.988, 5.854, 13.639], [0.488, 4.008, 19.854], [0.369, 0.632, 16.955], [8.846, 9.159, 15.604], [2.978, 2.94, 12.654], [3.261, 7.696, 11.885], [7.876, 3.177, 14.028], [0.51, 2.36, 15.875]]}, "structure_after_r2SCAN": {"cell_angstrom": [10.5, 10.5, 27.0], "elements": "O O O Si O Si O Si O O O Si Si O Si O Si O O Si O O O Si Si O O O Si Si O Si O Si O Si O Si O Si O O Si O Si O O O O Si O O O O O O O O O O Si O Si O Si O O O O O Si O O O O O Hf O Hf Hf Hf Hf O O O O Hf O O Hf O O Hf O O Hf O O Hf O O O Hf O O O O Hf O Hf Hf O O O Hf O Hf O Hf O Hf O O Hf O O O O O O O O O O Hf Hf O Hf O Hf O O Hf O Li Li O Li Li O", "tags": "000101100101110000010110110111000110101010011011010010101100001101010001111121112211212122222212221121112121221222111212111222212112112122122112111111", "positions_angstrom": [[5.747, 2.725, 7.672], [1.735, 3.892, 5.703], [0.318, 4.396, 7.85], [6.104, 3.285, 9.137], [6.294, 5.914, 7.532], [4.909, 5.314, 11.053], [9.982, 4.055, 10.314], [0.259, 4.372, 6.222], [9.318, 0.576, 5.442], [5.748, 6.906, 13.734], [5.131, 6.697, 5.436], [0.484, 8.414, 12.043], [0.705, 4.728, 9.415], [0.14, 2.07, 12.175], [8.843, 1.992, 6.102], [10.344, 5.91, 5.819], [7.461, 5.685, 8.634], [9.013, 8.357, 6.081], [1.593, 8.544, 7.806], [8.065, 9.497, 12.474], [6.5, 4.325, 5.481], [5.701, 8.988, 9.697], [2.26, 0.802, 14.028], [5.953, 2.95, 6.083], [1.513, 7.932, 9.332], [7.284, 8.287, 11.728], [3.918, 0.04, 8.668], [0.22, 6.835, 12.121], [6.594, 5.568, 13.388], [4.24, 8.962, 8.985], [9.634, 3.344, 5.612], [9.035, 6.769, 6.283], [1.346, 0.962, 8.474], [2.395, 4.089, 11.839], [8.191, 2.746, 11.696], [6.416, 5.857, 5.902], [0.602, 8.726, 10.401], [2.049, 9.017, 6.323], [6.254, 2.007, 10.088], [10.226, 0.905, 8.505], [7.267, 6.639, 9.875], [4.352, 7.884, 7.775], [3.193, 3.701, 6.431], [1.126, 6.334, 9.356], [6.367, 7.778, 10.555], [0.735, 9.336, 5.466], [3.038, 8.292, 9.904], [5.018, 6.94, 10.927], [9.304, 1.963, 7.671], [6.953, 1.683, 11.516], [8.743, 6.346, 7.856], [9.842, 10.011, 7.778], [6.081, 4.847, 11.998], [4.4, 3.028, 5.518], [7.678, 0.252, 11.531], [3.531, 5.275, 6.912], [5.006, 4.375, 9.72], [1.926, 3.987, 10.259], [7.236, 1.981, 5.767], [2.794, 10.474, 6.43], [9.833, 9.723, 6.178], [7.792, 6.409, 5.328], [9.674, 2.572, 11.002], [1.3, 4.448, 12.991], [3.943, 6.858, 6.538], [9.742, 1.31, 9.978], [7.516, 4.09, 8.951], [8.144, 5.849, 13.126], [2.828, 7.73, 5.725], [3.059, 2.506, 7.553], [2.815, 0.906, 7.783], [5.89, 1.811, 12.695], [6.03, -0.324, 16.605], [9.734, 3.69, 14.281], [9.674, 9.266, 12.543], [2.887, 0.016, 16.56], [0.581, 5.003, 21.033], [1.052, 8.544, 15.836], [6.247, 3.523, 16.182], [7.86, 0.814, 17.236], [2.332, 7.668, 19.929], [7.58, 5.004, 21.033], [4.535, 9.954, 13.969], [1.858, 8.714, 12.878], [7.581, 6.256, 19.45], [4.024, 7.964, 15.648], [9.33, 7.667, 19.932], [7.951, 4.619, 16.746], [7.578, 3.532, 19.646], [5.827, 2.416, 19.935], [0.579, 8.783, 19.646], [9.329, 3.856, 21.461], [7.582, -0.248, 21.039], [7.578, 1.006, 19.458], [5.834, 7.582, 17.868], [0.58, -0.249, 21.04], [5.835, 9.105, 21.461], [2.33, 3.854, 21.463], [0.519, 6.832, 16.958], [4.644, 2.1, 15.531], [7.583, 8.785, 19.642], [2.333, 7.242, 17.813], [5.944, 8.597, 14.871], [0.568, 4.839, 16.826], [5.825, 1.048, 21.412], [5.234, 5.151, 16.824], [2.328, 6.296, 21.401], [2.522, 9.346, 14.902], [5.83, 6.299, 21.403], [4.079, 5.004, 21.031], [7.53, 6.474, 17.316], [4.077, 3.531, 19.643], [9.328, 9.103, 21.464], [9.332, 1.046, 21.412], [1.043, 2.465, 13.851], [9.172, -0.376, 16.724], [4.219, 1.392, 13.713], [2.328, 1.044, 21.414], [9.758, 3.452, 16.356], [5.828, 3.858, 21.457], [4.533, 0.77, 17.19], [9.276, 7.337, 17.795], [7.471, 9.598, 13.952], [2.328, 2.414, 19.938], [0.58, 6.256, 19.448], [4.08, 6.256, 19.448], [2.333, 9.102, 21.459], [3.461, 5.308, 11.772], [9.332, 6.297, 21.405], [5.871, 2.258, 17.815], [10.072, 6.622, 15.142], [0.58, 1.004, 19.456], [9.239, 2.246, 17.871], [7.406, 7.611, 15.762], [9.328, 2.416, 19.937], [4.179, 6.738, 17.272], [4.077, 1.005, 19.456], [5.833, 7.668, 19.929], [6.44, 4.294, 14.373], [4.082, -0.249, 21.039], [4.085, 8.784, 19.645], [7.755, 2.176, 15.71], [10.017, 5.624, 13.54], [0.58, 3.531, 19.646], [0.456, 0.352, 16.954], [9.089, 8.708, 15.464], [3.021, 2.765, 12.559], [3.298, 7.646, 11.89], [7.956, 2.975, 13.872], [0.58, 2.056, 15.736]]}, "run_times": ["melt and quench of 2 cells with the learned potential PET-MAD, 64 runs (150 atoms): 2,123 to 4,184 s each on 4 vCPUs (AMD EPYC, Intel Xeon).", "r²SCAN relaxation, 127 runs (150 atoms): 63 to 584 s each on 16 vCPUs (AMD EPYC, Intel Xeon).", "HSE06 single point, 4 runs (150 atoms): 293 to 664 s each on 16 vCPUs (AMD EPYC)."]}